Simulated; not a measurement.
{"formula": "TiBe12", "space_group": "I4/mmm", "property": "the elastic constants, and the bulk, shear and Young's moduli", "method": {"name": "small strains, starting from the crystal as relaxed in BEEF-vdW", "program": "VASP 6.6.1", "run_in": "BEEF-vdW", "as_run": ["VASP strained the relaxed crystal, in BEEF-vdW."], "in_general": "The cell is strained slightly along each independent direction, its atoms are relaxed, and the elastic constants are read from the stresses, in the ground state's own method and magnetic order. The moduli are Hill's means for a dense polycrystal at 0 K. They say how a perfect crystal gives at first, and nothing of when it yields or breaks. Our DFT code, VASP or ABINIT gives the forces and stresses, and our own scripts fit the constants to them. Outside our DFT code they also relax the atoms, and they correct VASP's stress for its cutoff."}, "notes": ["VASP strained the relaxed crystal, in BEEF-vdW."], "values": {"bulk_modulus_in_GPa": 129, "shear_modulus_in_GPa": 137, "Young's_modulus_in_GPa": 304}, "structure": {"cell": {"a": 7.317, "c": 4.158}, "sites": [["Ti", "2a", 0, 0, 0], ["Be", "8f", 0.25, 0.25, 0.25], ["Be", "8i", 0.3517, 0, 0], ["Be", "8j", 0.2823, 0.5, 0]], "relaxed_in": "BEEF-vdW", "starting_structure": "a calculated one from the Materials Project"}, "notes_on_the_results": {"notes": ["Elastic constants in GPa (atoms relaxed under strains of about 2%, x along a and y in the plane of a and b): C₁₁ = 361, C₁₂ = 0.4, C₁₃ = 35.6, C₃₃ = 297, C₄₄ = 132, C₆₆ = 114.", "A polycrystal, by Hill's mean: bulk modulus 129 GPa, shear modulus 137 GPa, Young's modulus 304 GPa, Poisson's ratio 0.11."]}, "run_times": {"this_calculation": ["The learned potential PET-OMat, finite-difference Hessian to precondition DFT's relaxation, 4 runs (13 atoms): 10 s each on 4 vCPUs (AMD EPYC), summing to 40 s.", "VASP, BEEF-vdW relaxation in a fixed cell for the elastic constants, 4 runs (13 atoms, 14×14×14 k-mesh): from 6.8 min (3 steps) to 46 min (6 steps) on 16 vCPUs, summing to 95 min.", "Together these used 25 vCPU-hours."]}}